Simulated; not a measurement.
{"series": "Al on Ga in GaAs", "what_changes": "the dopant's concentration, and with it the shape of its ordered array", "about": "These values are gathered from the members' own records, and the series may have further members that aren't given here. A pair of members is compared in the methods that have both. The methods disagree on it if two put it in opposite orders, each by more than any stated margin, and it's otherwise too close to tell if one is within that margin. Signs are counted likewise. A percentage is null where the mean size is within the margin. Agreement between methods doesn't show that they're right.", "quantities": [{"quantity": "free electrons for each dopant, with holes negative", "methods_and_checks": ["Plane-wave PAW calculations in VASP 6.6.1 (our patched build) of ordered supercells with the undoped lattice, on r²SCAN's structures (with rVV10 in a layered host), with no spin–orbit coupling. Our own script unfolds their bands onto the host's."], "members": [{"member": "1.56% of the Ga sites (3.4×10²⁰ cm⁻³)", "r²SCAN": 0.0, "TASK": 0.0, "LAK": 0.0}, {"member": "3.12% of the Ga sites (6.9×10²⁰ cm⁻³)", "HSE06": 0.0, "r²SCAN": 0.0, "TASK": 0.0, "LAK": 0.0}, {"member": "6.25% of the Ga sites (1.4×10²¹ cm⁻³)", "HSE06": 0.0, "r²SCAN": 0.0, "TASK": 0.0, "LAK": 0.0}], "agreement": {"margin": 0.15, "all methods": {"on_each_member's_sign": {"agree": 0, "disagree": 0, "too_close_to_tell": 3}, "on_each_pair's_order": {"agree": 0, "disagree": 0, "too_close_to_tell": 3}}, "TASK against r²SCAN": {"on_each_member's_sign": {"agree": 0, "disagree": 0, "too_close_to_tell": 3}, "on_each_pair's_order": {"agree": 0, "disagree": 0, "too_close_to_tell": 3}, "mean_difference": 0.0, "mean_absolute_difference_as_percent_of_the_mean_size": null, "mean_absolute_difference_in_changes_between_members_as_percent_of_their_mean_size": null}, "LAK against r²SCAN": {"on_each_member's_sign": {"agree": 0, "disagree": 0, "too_close_to_tell": 3}, "on_each_pair's_order": {"agree": 0, "disagree": 0, "too_close_to_tell": 3}, "mean_difference": 0.0, "mean_absolute_difference_as_percent_of_the_mean_size": null, "mean_absolute_difference_in_changes_between_members_as_percent_of_their_mean_size": null}, "HSE06 against r²SCAN": {"on_each_member's_sign": {"agree": 0, "disagree": 0, "too_close_to_tell": 2}, "on_each_pair's_order": {"agree": 0, "disagree": 0, "too_close_to_tell": 1}, "mean_difference": 0.0, "mean_absolute_difference_as_percent_of_the_mean_size": null, "mean_absolute_difference_in_changes_between_members_as_percent_of_their_mean_size": null}}}, {"quantity": "the gap between the cell's own filled and empty bands, at the undoped lattice, in eV", "methods_and_checks": ["Plane-wave PAW calculations in VASP 6.6.1 (our patched build) of ordered supercells with the undoped lattice, on r²SCAN's structures (with rVV10 in a layered host), with no spin–orbit coupling. Our own script unfolds their bands onto the host's. It's over the k-points that were run, and counts the dopant's own bands. It's negative where they overlap, and isn't given where the carriers are clearly free or a band is partly filled. "], "members": [{"member": "1.56% of the Ga sites (3.4×10²⁰ cm⁻³)", "r²SCAN": 0.948, "TASK": 1.567, "LAK": 1.437}, {"member": "3.12% of the Ga sites (6.9×10²⁰ cm⁻³)", "HSE06": 1.345, "r²SCAN": 0.97, "TASK": 1.596, "LAK": 1.455}, {"member": "6.25% of the Ga sites (1.4×10²¹ cm⁻³)", "HSE06": 1.392, "r²SCAN": 1.023, "TASK": 1.653, "LAK": 1.497}], "agreement": {"margin": 0.01, "all methods": {"on_each_member's_sign": {"agree": 3, "disagree": 0}, "on_each_pair's_order": {"agree": 3, "disagree": 0}}, "TASK against r²SCAN": {"on_each_member's_sign": {"agree": 3, "disagree": 0}, "on_each_pair's_order": {"agree": 3, "disagree": 0}, "mean_difference": 0.625, "mean_absolute_difference_as_percent_of_the_mean_size": 63.8, "mean_absolute_difference_in_changes_between_members_as_percent_of_their_mean_size": 14.7}, "LAK against r²SCAN": {"on_each_member's_sign": {"agree": 3, "disagree": 0}, "on_each_pair's_order": {"agree": 3, "disagree": 0}, "mean_difference": 0.483, "mean_absolute_difference_as_percent_of_the_mean_size": 49.2, "mean_absolute_difference_in_changes_between_members_as_percent_of_their_mean_size": 20.0}, "HSE06 against r²SCAN": {"on_each_member's_sign": {"agree": 2, "disagree": 0}, "on_each_pair's_order": {"agree": 1, "disagree": 0}, "mean_difference": 0.372, "mean_absolute_difference_as_percent_of_the_mean_size": 37.3, "mean_absolute_difference_in_changes_between_members_as_percent_of_their_mean_size": 11.3}}}, {"quantity": "the change in the gap between the host's band edges, at the undoped lattice, in eV", "methods_and_checks": ["Plane-wave PAW calculations in VASP 6.6.1 (our patched build) of ordered supercells with the undoped lattice, on r²SCAN's structures (with rVV10 in a layered host), with no spin–orbit coupling. Our own script unfolds their bands onto the host's. None of these functionals has the carriers' dynamical screening, which narrows a real doped crystal's gap, and only the hybrid has part of their exchange. The gap's narrowing by carriers missed our check: for Si in β-Ga₂O₃ and Zn in GaAs, HSE06 gave only about 12% of that inferred from measurements, and the meta-GGAs about 5%. For 11 isovalent dopants in tetrahedral hosts and In₂O₃, HSE06's change of gap, with the lattice free, always had the measured sign, and a median error of 0.02 eV, or 18% (15 to 34% in the meta-GGAs). It missed our check on the differences between one host's dopants. The array's shape matters. For 147 dopants in two shapes of cell, scaled to one concentration, r²SCAN's change of gap differed by a median of 0.012 eV (28% of it), and for one in ten by over 0.04 eV, or more than its own size. The edges are the host's own, at Γ and at Γ, and each is the mean of any states that the dopant splits, at one k-point of the cell. Its own states, a split-off one or another valley may lie further into the gap."], "members": [{"member": "1.56% of the Ga sites (3.4×10²⁰ cm⁻³)", "r²SCAN": 0.022, "TASK": 0.025, "LAK": 0.021}, {"member": "3.12% of the Ga sites (6.9×10²⁰ cm⁻³)", "HSE06": 0.041, "r²SCAN": 0.044, "TASK": 0.047, "LAK": 0.041}, {"member": "6.25% of the Ga sites (1.4×10²¹ cm⁻³)", "HSE06": 0.092, "r²SCAN": 0.098, "TASK": 0.117, "LAK": 0.093}], "agreement": {"margin": 0.01, "all methods": {"on_each_member's_sign": {"agree": 3, "disagree": 0}, "on_each_pair's_order": {"agree": 3, "disagree": 0}}, "TASK against r²SCAN": {"on_each_member's_sign": {"agree": 3, "disagree": 0}, "on_each_pair's_order": {"agree": 3, "disagree": 0}, "mean_difference": 0.00833, "mean_absolute_difference_as_percent_of_the_mean_size": 15.2, "mean_absolute_difference_in_changes_between_members_as_percent_of_their_mean_size": 21.1}, "LAK against r²SCAN": {"on_each_member's_sign": {"agree": 3, "disagree": 0}, "on_each_pair's_order": {"agree": 3, "disagree": 0}, "mean_difference": -0.003, "mean_absolute_difference_as_percent_of_the_mean_size": 5.5, "mean_absolute_difference_in_changes_between_members_as_percent_of_their_mean_size": 5.3}, "HSE06 against r²SCAN": {"on_each_member's_sign": {"agree": 2, "disagree": 0}, "on_each_pair's_order": {"agree": 1, "disagree": 0}, "mean_difference": -0.0045, "mean_absolute_difference_as_percent_of_the_mean_size": 6.3, "mean_absolute_difference_in_changes_between_members_as_percent_of_their_mean_size": 5.6}}}, {"quantity": "the change in the gap once the lattice is free, in eV", "methods_and_checks": ["Plane-wave PAW calculations in VASP 6.6.1 (our patched build) of ordered supercells with the undoped lattice, on r²SCAN's structures (with rVV10 in a layered host), with no spin–orbit coupling. Our own script unfolds their bands onto the host's. None of these functionals has the carriers' dynamical screening, which narrows a real doped crystal's gap, and only the hybrid has part of their exchange. The gap's narrowing by carriers missed our check: for Si in β-Ga₂O₃ and Zn in GaAs, HSE06 gave only about 12% of that inferred from measurements, and the meta-GGAs about 5%. For 11 isovalent dopants in tetrahedral hosts and In₂O₃, HSE06's change of gap, with the lattice free, always had the measured sign, and a median error of 0.02 eV, or 18% (15 to 34% in the meta-GGAs). It missed our check on the differences between one host's dopants. The array's shape matters. For 147 dopants in two shapes of cell, scaled to one concentration, r²SCAN's change of gap differed by a median of 0.012 eV (28% of it), and for one in ten by over 0.04 eV, or more than its own size. The edges are the host's own, at Γ and at Γ, and each is the mean of any states that the dopant splits, at one k-point of the cell. Its own states, a split-off one or another valley may lie further into the gap. To that is added the undoped host's change of gap, in r²SCAN, under the strain that would free the doped cell."], "members": [{"member": "1.56% of the Ga sites (3.4×10²⁰ cm⁻³)", "r²SCAN": 0.022, "TASK": 0.024, "LAK": 0.021}, {"member": "3.12% of the Ga sites (6.9×10²⁰ cm⁻³)", "HSE06": 0.04, "r²SCAN": 0.042, "TASK": 0.045, "LAK": 0.039}, {"member": "6.25% of the Ga sites (1.4×10²¹ cm⁻³)", "HSE06": 0.089, "r²SCAN": 0.095, "TASK": 0.114, "LAK": 0.09}], "agreement": {"margin": 0.01, "all methods": {"on_each_member's_sign": {"agree": 3, "disagree": 0}, "on_each_pair's_order": {"agree": 3, "disagree": 0}}, "TASK against r²SCAN": {"on_each_member's_sign": {"agree": 3, "disagree": 0}, "on_each_pair's_order": {"agree": 3, "disagree": 0}, "mean_difference": 0.008, "mean_absolute_difference_as_percent_of_the_mean_size": 15.1, "mean_absolute_difference_in_changes_between_members_as_percent_of_their_mean_size": 23.3}, "LAK against r²SCAN": {"on_each_member's_sign": {"agree": 3, "disagree": 0}, "on_each_pair's_order": {"agree": 3, "disagree": 0}, "mean_difference": -0.003, "mean_absolute_difference_as_percent_of_the_mean_size": 5.7, "mean_absolute_difference_in_changes_between_members_as_percent_of_their_mean_size": 5.5}, "HSE06 against r²SCAN": {"on_each_member's_sign": {"agree": 2, "disagree": 0}, "on_each_pair's_order": {"agree": 1, "disagree": 0}, "mean_difference": -0.004, "mean_absolute_difference_as_percent_of_the_mean_size": 5.8, "mean_absolute_difference_in_changes_between_members_as_percent_of_their_mean_size": 7.5}}}, {"quantity": "the lattice's mean linear strain over the dopants' density, in Å³", "methods_and_checks": ["r²SCAN in VASP 6.6.1 (our patched build): the stress of an ordered supercell, relaxed at the undoped lattice, over the host's stiffness. Against measured lattices, for 17 dopants in Si, Ge, diamond, GaAs, GaSb and two oxides, the median error in the strain over the dopants' density was 0.25 Å³, or 9%, with every sign right, which passed our check. In those oxides, Nb's in SrTiO₃ was 1% too large, and Sn's in In₂O₃ 37% too small. It has no layered host."], "members": [{"member": "1.56% of the Ga sites (3.4×10²⁰ cm⁻³)", "r²SCAN": 0.06}, {"member": "3.12% of the Ga sites (6.9×10²⁰ cm⁻³)", "r²SCAN": 0.09}, {"member": "6.25% of the Ga sites (1.4×10²¹ cm⁻³)", "r²SCAN": 0.09}]}]}